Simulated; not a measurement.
{"formula": "Ni2PdSb6", "space_group": "P-31m", "property": "Mössbauer parameters", "of": {"nucleus": "121Sb"}, "method": {"name": "r²SCAN", "program": "dft", "known_error": "In our tests its isomer shifts missed 16 measured ones by 0.5 mm/s on average, and its quadrupole couplings missed 83 measured ones of various elements, three of them Sb's, by 10% in the median."}, "notes": ["The parameters are for atoms at rest. Velocities are for the γ ray of 37.13 keV. The coupling is eQVzz, for the ground level's tabulated quadrupole moment Q of −543 mb (Stone, IAEA, INDC(NDS)-0833, 2021).", "The isomer shift is against InSb, from the density at the nucleus by a straight line that is fitted to the measured shifts of 16 sites. In our tests that line put InSb itself at +0.47 mm/s, and not at zero. How well it ranks similar crystals hasn't been tested.", "Spin–orbit coupling is left out, which can move the gradients at and beside Sb. In our tests it moved some heavy elements' by next to nothing, and Bi's in Bi₂Se₃ by over half."], "values": {"sites": {"Sb": {"isomer_shift_mm_per_s": -1.08, "quadrupole_coupling_mm_per_s": -5.54, "Vzz_1e21_V_per_m2": 12.6, "asymmetry": 0.58, "Vzz_axis": "at 72° to its shortest bond (to Ni)"}}}, "structure": {"cell": {"a": 6.706, "c": 5.11}, "sites": [["Ni", "2c", "1/3", "2/3", 0], ["Pd", "1b", 0, 0, 0.5], ["Sb", "6k", 0.363, 0, 0.2648]], "relaxed_in": "r²SCAN", "starting_structure": "a calculated one from the Alexandria database"}, "ground_state": {"method": "r²SCAN", "program": "dft", "energy_above_hull_meV_per_atom": 20, "magnetic_order": "none"}, "notes_on_the_results": {"notes": ["By Löwdin's projections, Sb's valence shell holds 1.75 s and 3.31 p electrons, of which the p orbital along the axis of Vzz holds 1.02 electrons, and the two across it 1.14 each on average. These counts move charge from anions to cations, so they compare only between sites with like neighbours, and to about 0.03 electron. In our tests an imbalance of under 0.2 electron followed the gradient poorly. In a few test crystals an s electron was worth about −19 mm/s of shift, and a p electron +1."]}, "run_times": {"this_property": ["r²SCAN single point with electric field gradients, 2 runs (9 atoms): 14 s (1,300 k-points) and 25 s (2,304 k-points) on 16 vCPUs (AMD EPYC).", "r²SCAN single point (9 atoms, 640 k-points): 39 s on 4 vCPUs (AMD EPYC).", "Together these used 13 vCPU-minutes."]}}